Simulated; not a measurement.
{"material": "amorphous SiO₂/largely crystalline HfO₂ with an oxide layer of 75% V and 25% Sn", "family": "dipole layers between amorphous silica and largely crystalline hafnia", "design": {"dopant": "Sn", "codopant": "V", "share": 75}, "added_cations_1e14_per_cm2": {"Sn": 1.81, "V": 5.44}, "method": "Learned potentials made this structure. NEP89 quenched the two films, and PET-MAD relaxed them, and then, with every mass set to 25 u, melted the middle of the stack at 5000 K, held it at 3200 K for 4.5 ps, cooled it to 1400 K in 9 ps and then to 100 K, and relaxed it. r²SCAN at 500 eV (PAW, Γ point, dipole correction) then relaxed it for up to 12 steps, towards 0.12 eV/Å. Atoms tagged 0 stayed where the potentials put them, and those tagged 2 moved as one body. The undoped stacks' and crystalline oxides' values were calculated beforehand in the DFT code, with the same PAW files. A threshold shift is the vacuum step of a blank, which is the same stack with a layer of HfO₂, less this stack's.", "check_against_measurements": "This method missed its check: for six elements, differences between mean shifts were 0.32 V off, where 0.25 was allowed and predicting no change gives 0.44. That supports a large change's direction, and not its size. The other quantities are unchecked. No measured shift was compared for Sn. No measured shift was compared for V.", "limits": "There is no silicon channel, gate metal or fixed charge, and the layer was put at the interface by hand. The potentials have no explicit long-range electrostatics. PET-MAD's energies favour large dipoles more than r²SCAN's do, so it probably exaggerates differences between layers. The slab's free faces can set its gap. The melt's height is fixed by an assumed volume for each oxide, which the added thickness mostly repeats.", "note": "This is one small glass. Its step scatters from glass to glass by 0.6 to 1.2 V, depending on the layer, so only the mean of many is a prediction. A state's shares are as the DFT code divides it among the atoms, and another division would give other shares.", "zero_of_the_shifts": "The blank only adds HfO₂ to HfO₂, which should shift nothing, yet its vacuum step lies 0.26 ± 0.05 V from that of the stack with no layer, for an unknown cause. So the zero of these shifts is unsure by about that much, and those from the blank were mostly more negative than the measured ones. This layer's mean shift is negative from the blank and positive from the stack with no layer, so the calculation doesn't show which way it moves a threshold.", "threshold_shift_of_all_cells_V": {"mean": -0.144, "standard_error": 0.078, "cells": 119, "mean_from_the_stack_with_no_layer": 0.134}, "r2SCAN": {"vacuum_step_hafnia_less_silica_eV": -1.908, "slab_gap_eV": 2.321, "highest_filled_state_shares": {"O": 0.95, "Si": 0.0, "Hf": 0.03, "V": 0.01, "Sn": 0.0}, "lowest_empty_state_shares": {"O": 0.27, "Si": 0.0, "Hf": 0.04, "V": 0.69, "Sn": 0.0}, "threshold_shift_V": 0.806, "largest_force_left_eV_per_angstrom": 0.09, "dopants": {"Sn": {"effective_coordination_number": 5.27, "oxygen_bond_angstrom": 2.024, "share_of_its_oxygens_on_Si": 0.36, "share_of_its_oxygens_on_Hf": 0.36}, "V": {"effective_coordination_number": 3.69, "oxygen_bond_angstrom": 1.71, "share_of_its_oxygens_on_Si": 0.17, "share_of_its_oxygens_on_Hf": 0.52}}, "Si_O_Si_bridges": 44, "oxygens_on_one_Si": 8, "O_O_bonds": 0}, "structure_from_the_learned_potentials": {"cell_angstrom": [10.5, 10.5, 30.0], "elements": "O Si O Si O O Si Si O Si O Si O O O O Si O O O O Si Si O O O Si O O O O O Si O O O O Si O O O O Si O O Si Si Si O O O Si O O Si O O O O O O Si Si O O O O O Si Si Si Si O O O O O Hf O Hf O Hf O O O O Hf O O O Hf O O O Hf Hf O O O O O Hf O O O Hf O O O O O Hf Hf Hf Hf Hf Hf O O Hf O O O O Hf Hf O Hf O O Hf O Hf O O O O Hf Hf Hf O O O O V O O O V O V O V O O O O O O O O V Sn O O Sn O V O O O", "tags": "110001111000001110101000011001101010100010010100000011001001111111111100121211121111221212211211111221221222122112122122212212122222111122121211111111111111111111111111111", "positions_angstrom": [[0.443, 4.456, 15.129], [6.859, 1.24, 10.736], [5.775, 4.204, 5.68], [0.482, 7.724, 6.323], [7.397, 4.171, 7.69], [2.543, 3.387, 10.04], [4.953, 10.049, 11.88], [3.786, 8.234, 14.003], [4.666, 6.862, 13.537], [7.151, 4.893, 6.243], [1.87, 5.605, 8.559], [2.647, 4.184, 8.569], [4.549, 8.046, 6.581], [10.038, 4.964, 7.555], [6.761, 2.532, 9.748], [3.55, 5.341, 15.417], [4.975, 6.423, 9.999], [0.224, 9.252, 5.779], [7.779, 7.911, 10.112], [6.677, 8.81, 7.694], [5.667, 1.009, 11.82], [1.114, 0.074, 6.231], [10.056, 5.0, 5.923], [2.691, 8.866, 8.484], [0.391, 0.531, 7.6], [1.544, 5.164, 11.585], [2.938, 4.431, 11.229], [0.072, 7.45, 7.899], [1.223, 1.496, 5.45], [10.139, 5.98, 10.041], [0.021, 1.745, 12.532], [8.544, 4.627, 5.419], [3.028, 8.903, 10.068], [0.797, 4.043, 5.443], [3.587, 4.202, 12.7], [3.434, 2.932, 5.734], [6.924, 10.42, 9.781], [5.918, 7.465, 7.212], [4.088, 4.281, 7.833], [10.306, 6.548, 5.441], [1.26, 10.234, 13.455], [8.363, 1.619, 7.785], [0.286, 5.98, 8.579], [9.932, 3.54, 10.8], [2.669, 10.062, 6.285], [6.995, 7.609, 11.52], [9.507, 0.617, 8.407], [7.537, 9.067, 9.04], [5.611, 6.534, 8.504], [2.092, 7.518, 6.271], [8.942, 9.605, 8.512], [4.738, 3.371, 6.637], [8.155, 1.583, 11.634], [9.975, 1.131, 9.878], [7.131, 2.637, 8.174], [1.788, 3.089, 7.697], [7.807, 7.317, 12.846], [5.706, 2.26, 7.407], [6.842, 6.506, 6.275], [6.124, 6.309, 11.118], [3.986, 7.639, 10.325], [9.656, 1.997, 11.196], [1.264, 8.827, 12.591], [4.047, 5.162, 10.299], [2.313, 7.88, 13.403], [10.271, 8.286, 12.572], [4.226, 9.628, 13.268], [0.233, 1.658, 15.14], [0.022, 0.728, 13.797], [10.468, 4.986, 11.266], [1.808, 2.898, 6.059], [3.081, 8.616, 6.919], [1.724, 2.531, 20.502], [2.011, 9.068, 24.577], [7.173, 5.506, 19.048], [5.512, 9.066, 24.573], [3.844, 8.336, 18.635], [0.412, 6.857, 20.464], [9.661, 3.375, 17.356], [3.762, 2.668, 24.139], [2.129, 8.026, 20.571], [3.745, 1.697, 20.48], [0.416, 8.425, 18.915], [2.094, 0.064, 17.337], [3.764, 4.138, 22.748], [7.264, 4.136, 22.757], [5.497, 4.168, 19.169], [2.02, 6.625, 24.522], [4.536, 1.823, 15.793], [0.261, 4.141, 22.76], [7.261, 2.664, 24.144], [8.931, 8.055, 20.445], [5.521, 0.256, 20.923], [9.011, 6.624, 24.528], [3.712, 6.763, 20.411], [8.896, 4.436, 19.038], [1.823, 7.065, 16.972], [5.482, 8.03, 20.699], [2.003, 5.573, 20.914], [2.015, 3.816, 24.569], [7.266, 1.411, 22.557], [5.52, 9.461, 19.308], [3.77, 6.666, 22.563], [0.254, 1.415, 22.562], [9.986, 7.098, 15.045], [5.514, 5.255, 23.045], [0.259, 9.386, 22.763], [7.265, 6.664, 22.566], [8.297, 4.868, 14.812], [3.76, 9.386, 22.756], [9.01, 3.815, 24.577], [10.421, 7.255, 17.206], [3.276, 1.615, 17.278], [3.763, 7.917, 24.15], [2.114, 9.595, 19.102], [0.261, 7.919, 24.157], [9.012, 5.256, 23.053], [7.364, 3.051, 19.154], [5.513, 1.372, 24.509], [7.262, 7.916, 24.153], [3.761, 1.411, 22.557], [8.95, 0.382, 20.956], [7.264, 9.383, 22.759], [5.513, 6.622, 24.523], [9.073, 9.598, 19.152], [0.26, 2.668, 24.147], [1.796, 2.972, 16.943], [5.513, 10.5, 23.04], [0.264, 6.667, 22.571], [9.01, 9.067, 24.581], [2.01, 0.003, 23.046], [5.509, 3.814, 24.57], [7.22, 6.884, 20.468], [0.229, 0.513, 19.223], [5.822, 6.719, 16.729], [9.016, 5.482, 20.889], [2.01, 1.376, 24.514], [9.01, 0.004, 23.047], [7.214, 1.563, 20.464], [2.015, 5.257, 23.047], [5.462, 2.765, 20.725], [9.008, 1.373, 24.52], [10.435, 5.851, 18.733], [5.438, 5.473, 20.909], [7.323, 7.481, 16.88], [9.113, 8.833, 17.283], [9.722, 5.351, 12.639], [7.246, 2.204, 15.609], [4.367, 5.196, 13.979], [7.411, 8.326, 15.394], [0.292, 1.66, 20.578], [3.913, 8.351, 15.585], [9.691, 5.442, 14.367], [8.518, 6.279, 17.042], [1.721, 8.899, 11.016], [4.083, 5.725, 18.668], [9.144, 10.436, 14.084], [6.086, 8.914, 11.766], [4.044, 0.396, 18.884], [9.64, 2.852, 20.261], [5.733, 4.257, 14.325], [5.882, 2.992, 15.696], [8.873, 8.504, 13.982], [2.244, 0.142, 20.862], [6.975, 8.173, 18.602], [3.775, 6.894, 16.972], [3.819, 2.893, 18.801], [0.322, 3.056, 16.181], [3.934, 10.133, 10.61], [7.24, 0.161, 18.994], [5.78, 3.861, 17.146]]}, "structure_after_r2SCAN": {"cell_angstrom": [10.5, 10.5, 30.0], "elements": "O Si O Si O O Si Si O Si O Si O O O O Si O O O O Si Si O O O Si O O O O O Si O O O O Si O O O O Si O O Si Si Si O O O Si O O Si O O O O O O Si Si O O O O O Si Si Si Si O O O O O Hf O Hf O Hf O O O O Hf O O O Hf O O O Hf Hf O O O O O Hf O O O Hf O O O O O Hf Hf Hf Hf Hf Hf O O Hf O O O O Hf Hf O Hf O O Hf O Hf O O O O Hf Hf Hf O O O O V O O O V O V O V O O O O O O O O V Sn O O Sn O V O O O", "tags": "110001111000001110101000011001101010100010010100000011001001111111111100121211121111221212211211111221221222122112122122212212122222111122121211111111111111111111111111111", "positions_angstrom": [[0.569, 4.188, 15.062], [6.881, 1.235, 10.751], [5.775, 4.204, 5.68], [0.482, 7.724, 6.323], [7.397, 4.171, 7.69], [2.553, 3.38, 10.037], [5.01, 9.998, 11.893], [3.913, 8.107, 13.985], [4.808, 6.739, 13.528], [7.151, 4.893, 6.243], [1.87, 5.605, 8.559], [2.647, 4.184, 8.569], [4.549, 8.046, 6.581], [10.038, 4.964, 7.555], [6.766, 2.519, 9.752], [3.744, 5.206, 15.404], [4.99, 6.404, 9.991], [0.224, 9.252, 5.779], [7.793, 7.878, 10.07], [6.677, 8.81, 7.694], [5.713, 0.966, 11.855], [1.114, 0.074, 6.231], [10.056, 5.0, 5.923], [2.691, 8.866, 8.484], [0.391, 0.531, 7.6], [1.56, 5.131, 11.629], [2.951, 4.408, 11.234], [0.072, 7.45, 7.899], [1.223, 1.496, 5.45], [10.152, 5.939, 10.051], [0.067, 1.616, 12.523], [8.544, 4.627, 5.419], [3.069, 8.892, 10.056], [0.797, 4.043, 5.443], [3.626, 4.129, 12.689], [3.434, 2.932, 5.734], [6.938, 10.412, 9.8], [5.918, 7.465, 7.212], [4.088, 4.281, 7.833], [10.306, 6.548, 5.441], [1.323, 10.073, 13.433], [8.363, 1.619, 7.785], [0.286, 5.98, 8.579], [10.028, 3.47, 10.803], [2.669, 10.062, 6.285], [7.031, 7.554, 11.478], [9.507, 0.617, 8.407], [7.537, 9.067, 9.04], [5.611, 6.534, 8.504], [2.092, 7.518, 6.271], [8.942, 9.605, 8.512], [4.738, 3.371, 6.637], [8.18, 1.596, 11.643], [9.983, 1.079, 9.887], [7.131, 2.637, 8.174], [1.788, 3.089, 7.697], [7.879, 7.222, 12.764], [5.706, 2.26, 7.407], [6.842, 6.506, 6.275], [6.152, 6.258, 11.091], [4.042, 7.646, 10.316], [9.695, 1.944, 11.204], [1.373, 8.673, 12.569], [4.031, 5.175, 10.311], [2.458, 7.745, 13.351], [10.42, 8.036, 12.563], [4.323, 9.534, 13.295], [0.272, 1.417, 15.13], [0.067, 0.552, 13.742], [10.496, 4.936, 11.261], [1.808, 2.898, 6.059], [3.081, 8.616, 6.919], [1.789, 2.239, 20.41], [2.17, 8.761, 24.546], [7.372, 5.239, 19.007], [5.67, 8.759, 24.542], [3.977, 8.119, 18.627], [0.562, 6.567, 20.434], [9.92, 3.113, 17.392], [3.921, 2.361, 24.108], [2.262, 7.746, 20.519], [3.912, 1.434, 20.447], [0.526, 8.166, 18.875], [2.259, -0.143, 17.331], [3.923, 3.831, 22.717], [7.422, 3.83, 22.726], [5.652, 3.919, 19.11], [2.179, 6.318, 24.49], [4.778, 1.581, 15.775], [0.42, 3.834, 22.73], [7.42, 2.357, 24.113], [9.142, 7.712, 20.512], [5.68, -0.027, 20.906], [9.17, 6.317, 24.498], [3.857, 6.494, 20.384], [9.054, 4.104, 19.072], [1.979, 6.816, 16.983], [5.626, 7.74, 20.668], [2.164, 5.282, 20.877], [2.174, 3.51, 24.538], [7.424, 1.104, 22.526], [5.686, 9.207, 19.315], [3.929, 6.359, 22.532], [0.413, 1.108, 22.532], [10.143, 6.856, 15.013], [5.673, 4.948, 23.014], [0.418, 9.079, 22.732], [7.423, 6.357, 22.535], [8.414, 4.681, 14.836], [3.919, 9.079, 22.725], [9.168, 3.508, 24.546], [10.573, 6.986, 17.175], [3.486, 1.374, 17.24], [3.922, 7.61, 24.119], [2.229, 9.346, 19.064], [0.42, 7.612, 24.126], [9.17, 4.949, 23.022], [7.476, 2.784, 19.037], [5.672, 1.065, 24.478], [7.421, 7.609, 24.122], [3.919, 1.104, 22.526], [9.094, -0.001, 20.933], [7.423, 9.076, 22.728], [5.672, 6.315, 24.492], [9.156, 9.246, 19.192], [0.419, 2.361, 24.116], [2.031, 2.71, 16.767], [5.671, 10.193, 23.009], [0.422, 6.36, 22.54], [9.168, 8.76, 24.55], [2.169, -0.304, 23.015], [5.668, 3.507, 24.539], [7.375, 6.586, 20.45], [0.346, 0.227, 19.194], [5.974, 6.767, 16.878], [9.185, 5.139, 20.876], [2.169, 1.069, 24.483], [9.169, -0.303, 23.016], [7.417, 1.331, 20.416], [2.174, 4.95, 23.016], [5.639, 2.482, 20.669], [9.167, 1.066, 24.489], [10.519, 5.591, 18.691], [5.607, 5.184, 20.866], [7.564, 7.379, 16.876], [9.214, 8.556, 17.246], [9.688, 5.224, 12.625], [7.454, 2.112, 15.593], [4.506, 5.063, 13.936], [7.578, 8.126, 15.334], [0.403, 1.33, 20.55], [4.002, 8.192, 15.573], [9.806, 5.207, 14.347], [8.623, 6.085, 16.958], [1.765, 8.829, 10.997], [4.25, 5.499, 18.635], [9.202, 10.226, 13.957], [6.139, 8.862, 11.753], [4.228, 0.16, 18.862], [9.597, 2.446, 20.32], [5.852, 4.075, 14.242], [6.045, 2.828, 15.635], [9.014, 8.279, 13.93], [2.376, -0.116, 20.824], [7.292, 7.979, 18.749], [3.939, 6.728, 16.963], [3.952, 2.653, 18.782], [0.497, 2.807, 16.138], [3.964, 10.114, 10.644], [7.384, -0.058, 18.965], [5.884, 3.728, 17.061]]}, "run_times": ["melt and quench of 2 cells with the learned potential PET-MAD, 64 runs (171 atoms): 2,137 to 6,844 s each on 4 vCPUs (AMD EPYC, Intel Xeon).", "r²SCAN relaxation, 128 runs (171 atoms): 112 to 1,856 s each on 16 vCPUs (AMD EPYC, Intel Xeon).", "HSE06 single point, 4 runs (171 atoms): 634 to 1,281 s each on 16 vCPUs (AMD EPYC, Intel Xeon)."]}